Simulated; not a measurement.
{"formula": "Na2NiMnO4", "space_group": "P2/m", "property": "relaxed structure and formation energy", "method": {"name": "r²SCAN+U (U = 2.4 eV on Ni and 1.7 eV on Mn)", "program": "dft", "known_error": "On oxides and halides with a U in our tests, it missed measured formation enthalpies by 0.03 eV per atom and volumes by 1% on average. Its competing phases and elements may have used any of our builds. Put on one zero, their energies agreed within 0.13 meV per atom in nine of ten, but about one magnetic run in fifty ended in another state."}, "notes": ["A learned potential took the relaxation's first steps, and DFT finished it. No distortion of lower symmetry was looked for, except any that an order of spins or orbitals brings, so the crystal may be unstable against one.", "The hull is built from a list of measured and predicted phases of these elements, in the same method. Most of those were relaxed by a learned potential and then loosely by DFT, which in a few left the potential's cell as it was.", "The energies of the metals with a U, and of O₂, F₂ and Cl₂, each have a shift that is fitted to measured formation enthalpies.", "A label such as Na1 counts that element's sites, in the structure's order.", "The formation energy is relative to bcc Na, Ni's fitted energy, Mn's fitted energy and O₂'s fitted energy.", "In our tests on oxides, the gap in r²SCAN with a U missed measured ones by 0.5 eV on average, and was about as often too wide as too narrow.", "r²SCAN+U can choose the wrong magnetic order, or give one to a crystal that really has none."], "caution": "Some of these results are doubtful; see the notes after them.", "values": {"formation_energy_eV_per_atom": -1.777, "energy_above_hull_meV_per_atom": 20, "band_gap_eV": 0.75, "gap_is_direct": false, "least_direct_gap_eV": 1.68, "density_g_per_cm3": 4.62, "volume_Å3_per_atom": 10.05, "magnetic_order": "ferrimagnetic", "kind_of_order_is_decided_in_this_method": false, "net_moment_μB_per_formula_unit": 1.0, "dimensions_of_bonding": 3, "is_polar": false, "nearest_neighbours_Å": {"Mn–O": 1.91, "Ni–O": 2.05, "Na–O": 2.27}, "neighbours": {"Na1": "6 O (4 at 2.37 and 2 at 2.44 Å) [NaO₆ octahedron, angles 77 to 103°]", "Na2": "6 O (2 at 2.27 and 4 at 2.30 Å) [NaO₆ octahedron, angles 75 to 105°]", "Ni": "6 O (4 at 2.05 and 2 at 2.11 Å) [NiO₆ octahedron, angles 80 to 100°]", "Mn": "6 O (2 at 1.91 and 4 at 1.96 Å) [MnO₆ octahedron, angles 82 to 98°]", "O1": "1 Mn at 1.91 Å, 2 Ni at 2.05 Å and 3 Na (2 at 2.30 and 1 at 2.44 Å)", "O2": "2 Mn at 1.96 Å, 1 Ni at 2.11 Å and 3 Na (1 at 2.27 and 2 at 2.37 Å)"}, "shortest_distances_of_other_pairs_Å": {"Na–Na": 2.95, "Ni–Ni": 2.95, "Mn–Mn": 2.95, "Ni–Mn": 2.99, "Na–Ni": 3.13, "Na–Mn": 3.13}, "lowest_mixture_of_other_formulas": [{"formula": "Na2MnO3", "space_group": "C2/m", "share_of_atoms": 0.75, "formation_energy_eV_per_atom": -1.938, "structure_is_from": "the Materials Project"}, {"formula": "NiO", "space_group": "Fm-3m", "share_of_atoms": 0.25, "formation_energy_eV_per_atom": -1.234, "structure_is_from": "the Materials Project"}], "energy_above_that_mixture_meV_per_atom": -15}, "structure": {"cell": {"a": 5.196, "b": 2.951, "c": 5.518, "beta": 108.16}, "sites": [["Na", "1a", 0, 0, 0], ["Na", "1e", 0.5, 0.5, 0], ["Ni", "1f", 0, 0.5, 0.5], ["Mn", "1g", 0.5, 0, 0.5], ["O", "2m", 0.2557, 0, 0.6964], ["O", "2n", 0.2877, 0.5, 0.3021]], "relaxed_in": "r²SCAN+U (U = 2.4 eV on Ni and 1.7 eV on Mn)", "before_relaxation": {"source": "a guess, made by putting other elements into another crystal's structure, and relaxing or resizing it with learned potentials", "space_group": "P2/m", "cell": {"a": 5.157, "b": 2.937, "c": 5.518, "beta": 108.17}, "sites": [["Na", "1a", 0, 0, 0], ["Na", "1e", 0.5, 0.5, 0], ["Ni", "1f", 0, 0.5, 0.5], ["Mn", "1g", 0.5, 0, 0.5], ["O", "2m", 0.2554, 0, 0.6973], ["O", "2n", 0.2856, 0.5, 0.3019]]}}, "notes_on_the_results": {"notes": ["Through its 6 O, Na1 shares edges with 6 Na, 4 Ni and 2 Mn, and corners with 6 Mn. Through its 6 O, Na2 shares edges with 6 Na, 2 Ni and 4 Mn, and corners with 6 Ni. Through its 6 O, Ni shares edges with 6 Na, 2 Ni and 4 Mn, and corners with 6 Na. Through its 6 O, Mn shares edges with 6 Na, 4 Ni and 2 Mn, and corners with 6 Na.", "The crystal lies 20 meV per atom above another structure of this formula, one from our own calculations in space group P2/c. That structure has a formation energy of −1.796 eV per atom and 10.1 Å³ per atom, and is listed with 16 atoms in its primitive cell. On its own mesh of k-points, that structure's gap is 1.7 eV in r²SCAN+U (a full calculation may find another magnetic order, and a gap that differs by about 1 eV).", "The relaxed crystal is itself among the listed phases, one built by analogy with a form of Na₂NiPdO₄.", "The magnetic order is undecided, since the lowest states are too close to rank with confidence.", "The gap depends on the order: in r²SCAN+U and on the same k-points, another state, with opposed spins and no net moment, has a gap that is 0.16 eV wider.", "Occupations of the d shells' natural orbitals, out of 1 for each spin, with U = 1.7 eV on Mn and 2.4 eV on Ni: Ni, majority 1.00 × 3, 0.99 × 2 and minority 1.00, 0.99 × 2, 0.18, 0.15; Mn, majority 1.00 × 2, 0.99, 0.52, 0.49 and minority 0.32, 0.30, 0.14 × 2, 0.09.", "The band gap runs from the top of the valence bands at the zone-boundary point k = (0.5, 0, 0) in the minority spin to the bottom of the conduction bands at a point near k = (0.24, 0.29, 0.25) in the other. The least direct gap within one spin lies at the zone-boundary point k = (0.5, 0, 0). Here k is in the reciprocal axes of the conventional cell."]}, "run_times": {"relaxation_and_ground_state": ["The learned potential PET-OMat, first guess at the structure, which DFT may not use (8 atoms): 12 s on 4 vCPUs (Intel Xeon).", "r²SCAN+U single point, 19 runs: from 8 s (8 atoms, 140 k-points, light settings) to 31 s (16 atoms, 75 k-points, spin-polarised, light settings) on 4 vCPUs (Intel Xeon), summing to 5.0 min.", "r²SCAN+U single point, 6 runs (spin-polarised): from 5 s (8 atoms, 480 k-points) to 12 s (16 atoms, 240 k-points) on 16 vCPUs, summing to 51 s.", "r²SCAN+U search for the lowest filling of the orbitals (8 atoms, 45 k-points, spin-polarised, light settings): 13 s on 4 vCPUs (Intel Xeon).", "r²SCAN+U relaxation, 3 runs (spin-polarised): from 6 s (8 atoms, 240 k-points, 5 steps) to 11 s (16 atoms, 120 k-points, 5 steps) on 16 vCPUs, summing to 26 s.", "r²SCAN+U single point with band energies, 3 runs (8 atoms, 480 k-points, spin-polarised): from 5 s (bands at 15 k-points) to 27 s (bands at 422 k-points) on 16 vCPUs, summing to 41 s.", "Together these used 53 vCPU-minutes."]}}